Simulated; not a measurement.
{"formula": "Li3Sc3SnGe2", "space_group": "P-62m", "property": "orbital make-up of the electronic states", "method": {"name": "r²SCAN, with Löwdin's projections of the states", "program": "our DFT code", "known_error": "In our tests on 61 crystals, our DFT code and VASP agreed within 0.05 eV on a centre and 1 point on a share nine times in ten, but another choice of orbitals often changes a share by 10 to 60% of itself, and typically moves a centre by 0.1 eV, or by 0.3 for an early metal's d and 0.7 for a metal's p."}, "notes": ["Our DFT code projects the states on free atoms' orbitals, made orthogonal by Löwdin's method, and our own script averages over energy, so counts and shares are approximate.", "A shell's centre is the mean energy of the middle 80% of its filled states, over all its element's atoms, and its marks are the means around their 10% and 90% points. Its count includes its share of the bonds, so a formally empty shell has one too.", "Energies are from the Fermi level, and states are counted down to −17 eV. A shell may have gaps between its marks, so its centre is a mean and needn't be a level. Weight in a distant band can pull a mark far out, and the centre too.", "Densities of states are of both spins, and are converged to about 5%, except beside narrow peaks and in dips. Those at the Fermi level are averaged over about 0.1 eV, so beside a steep edge they take in its tail.", "The rest of the states lies in shells that aren't named, such as most elements' outer s, or in no orbital, as between the atoms. Most metals' empty p shells aren't projected on, so their neighbours' counts and shares take in part of that weight.", "The d shell of Sc is wide enough to take in part of the neighbours' states, so its weight in the filled states and at the Fermi level can be too high.", "These states are calculated without spin–orbit coupling, which would split Sn 5p."], "structure": {"cell": {"a": 6.741, "c": 4.172}, "sites": [["Li", "3f", 0.2427, 0, 0], ["Sc", "3g", 0.5476, 0, 0.5], ["Sn", "1b", 0, 0, 0.5], ["Ge", "2c", "1/3", "2/3", 0]], "relaxed_in": "r²SCAN", "starting_structure": "a calculated one from the Open Quantum Materials Database"}, "values": {"filled_shells": {"Sc 3d": {"electrons_per_atom": 1.8, "centre_eV": -1.78, "lower_mark_eV": -5.3, "upper_mark_eV": -0.6}, "Sn 5s": {"electrons_per_atom": 1.4, "centre_eV": -7.56, "lower_mark_eV": -7.8, "upper_mark_eV": -5.8}, "Sn 5p": {"electrons_per_atom": 3.8, "centre_eV": -1.99, "lower_mark_eV": -3.5, "upper_mark_eV": -0.8}, "Ge 4s": {"electrons_per_atom": 1.5, "centre_eV": -8.44, "lower_mark_eV": -9.2, "upper_mark_eV": -6.7}, "Ge 4p": {"electrons_per_atom": 3.6, "centre_eV": -2.16, "lower_mark_eV": -3.7, "upper_mark_eV": -1.0}}, "states_at_the_fermi_level_per_eV_per_atom": 0.12, "mean_states_per_eV_per_atom_in_ranges_from_the_fermi_level": {"−1.5 to 0 eV": 0.45, "−0.3 to 0 eV": 0.11, "0 to 0.3 eV": 0.18, "0 to 1.5 eV": 0.62}, "shares_at_the_fermi_level_percent": {"Sc 3d": 73, "Ge 4p": 10, "Sn 5p": 9, "the rest": 8}, "states_at_the_fermi_level_per_eV_per_atom_of_its_element": {"Sc 3d": 0.26, "Sn 5s": 0.001, "Sn 5p": 0.094, "Ge 4s": 0.002, "Ge 4p": 0.053}}, "ground_state": {"method": "r²SCAN", "program": "our DFT code", "energy_above_hull_meV_per_atom": 0, "magnetic_order": "none"}, "notes_on_the_results": {"notes": ["Within 1.5 eV of the Fermi level the density of states, per eV and atom and averaged over about 0.1 eV, is highest (1.04) at +0.75 eV. Within 1.5 eV of the Fermi level it is lowest (0.093) at −0.10 eV."]}, "run_times": {"this_property": ["Our DFT code, r²SCAN single point with density of states (9 atoms, 324 k-points, 1,936-point k-mesh for the density of states): 55 s on 4 vCPUs (Intel Xeon)."]}}